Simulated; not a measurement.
{"formula": "Ag2IrF6", "space_group": "C2/m", "property": "relaxed structure and formation energy", "method": {"name": "r²SCAN", "program": "Our DFT code, and our DFT code for spin–orbit coupling, in r²SCAN's locally collinear form", "known_error": "On oxides and halides in our tests, it missed measured formation enthalpies by 0.07 eV per atom and volumes by 1% on average. Its competing phases and elements may have used any of our builds. Put on one zero, their energies agreed within 0.13 meV per atom in nine of ten, but about one magnetic run in fifty ended in another state."}, "notes": ["The values with spin–orbit coupling rest on a further run, with no atom moved and the spins started along c. All the others leave it out. In our tests on six compounds, our DFT code and VASP differed by 0.01 eV per atom on average in the coupling's effect on the formation energy.", "The hull is built from a list of measured and predicted phases of these elements, in the same method. Most of those were relaxed by a learned potential and then loosely by DFT, which in a few left the potential's cell as it was.", "In our tests the cohesive energies of 22 transition metals missed by 0.4 eV per atom on average, and a compound carries its elements' errors in proportion.", "A label such as F1 counts that element's sites, in the structure's order.", "The formation energy is relative to fcc Ag, fcc Ir and F₂ molecules.", "The magnetic orders were compared without spin–orbit coupling, which is strong on Ir, and can change which is lowest.", "r²SCAN can choose the wrong magnetic order, or give one to a crystal that really has none."], "caution": "Some of these results are doubtful; see the notes after them.", "structure": {"cell": {"a": 5.83, "b": 9.37, "c": 4.873, "beta": 94.4}, "sites": [["Ag", "4g", 0, 0.3484, 0], ["Ir", "2c", 0, 0, 0.5], ["F", "4i", 0.2748, 0, 0.3023], ["F", "8j", 0.1413, 0.1484, 0.742]], "relaxed_in": "r²SCAN", "before_relaxation": {"source": "a calculated one, made by putting other elements into a structure from the Materials Project or the Crystallography Open Database and relaxing it with the learned potential PET-OMat", "space_group": "P-31m", "cell": {"a": 5.555, "c": 5.223}, "sites": [["Ag", "2c", "1/3", "2/3", 0], ["Ir", "1b", 0, 0, 0.5], ["F", "6k", 0.2889, 0, 0.2789]]}}, "values": {"formation_energy_eV_per_atom": -1.49, "energy_above_hull_meV_per_atom": 0, "cohesive_energy_eV_per_atom": 3.51, "band_gap_eV": 0.17, "gap_is_direct": false, "least_direct_gap_eV": 0.36, "density_g_per_cm3": 6.53, "volume_Å3_per_atom": 14.75, "magnetic_order": "ferromagnetic", "kind_of_order_is_decided_in_this_method": false, "net_moment_μB_per_formula_unit": 1.0, "formation_energy_with_spin_orbit_eV_per_atom": -1.525, "band_gap_with_spin_orbit_eV": 0.56, "dimensions_of_bonding": 3, "is_polar": false, "nearest_neighbours_Å": {"Ir–F": 1.93, "Ag–F": 2.36}, "neighbours": {"Ag": "6 F (2 at 2.36, 2 at 2.44 and 2 at 2.49 Å) and 1 Ag at 2.84 Å [AgF₆ octahedron, angles 79 to 110°]", "Ir": "6 F (2 at 1.93 and 4 at 1.96 Å) [IrF₆ octahedron]", "F1": "1 Ir at 1.93 Å and 2 Ag at 2.49 Å", "F2": "1 Ir at 1.96 Å and 2 Ag at 2.36 and 2.44 Å"}, "shortest_distances_of_other_pairs_Å": {"Ag–Ir": 3.92}, "lowest_mixture_of_other_formulas": [{"formula": "AgIrF5", "space_group": "C2/c", "share_of_atoms": 0.778, "formation_energy_eV_per_atom": -1.556, "structure_is_by_analogy": true}, {"formula": "AgF", "space_group": "P6_3/mmc", "share_of_atoms": 0.222, "formation_energy_eV_per_atom": -1.159, "structure_is_from": "our own calculations"}], "energy_above_that_mixture_meV_per_atom": -22}, "notes_on_the_results": {"notes": ["A learned potential took the relaxation's first steps, and DFT finished it. Its relaxation looked for no distortion of lower symmetry, except any that an order of spins or orbitals brings. A separate calculation of its harmonic phonons, in the same method, gave an imaginary mode. That may mean that the crystal would distort at 0 K, but in a metal or a magnet it can also be only an error of that calculation. These values are for the structure as given.", "The crystal's relaxation began in space group P-31m with 9 atoms in the primitive cell, and didn't keep that symmetry.", "Through its 6 F, Ag shares edges with 3 Ag, and corners with 6 Ir. Through its 6 F, Ir shares corners with 12 Ag.", "The AgF in the mixture lies 20 meV per atom below a measured form, which is in space group Fm-3m (COD 9008598).", "Another structure of this formula, one from OQMD in space group P4_2/mnm, lies 2 meV per atom above the crystal, which counts as a tie, and its volume is about 7% larger.", "The magnetic order is undecided, since the lowest states are too close to rank with confidence.", "The gap depends on the order: in r²SCAN and on the same k-points, another state, with opposed spins and no net moment, has a gap that is 0.10 eV wider.", "The band gap is indirect, from Γ to the zone-boundary point k = (0.5, 0.5, −0.5). Both edges of the gap belong to the minority spin. The least direct gap within one spin lies at a point near k = (0.14, 0, −0.08). Here k is in the reciprocal axes of the conventional cell.", "Without a U, the gap in r²SCAN of a compound with moments on an open d shell can be several times too narrow.", "Spin–orbit coupling takes its largest spin moment from 0.50 to 0.08 μB.", "The two runs' gaps are 0.58 eV with the coupling and 0.20 eV without it, and the gap that is given adds that change to the ground state's own. The spins' common axis was held where it started, and another may be lower in energy.", "With spin–orbit coupling, Ir's spin density can point many ways within each atom, and r²SCAN has no unique form for that. The run with it takes the locally collinear form, which follows the spin's direction at each point. The gap and Ir's spin can depend strongly on that choice, and on the code. The projected form, which is our DFT code's default and takes only the spin along one axis, tends to give narrower gaps, and the multicollinear form wider ones. None is known to be the most accurate. We haven't tested this form's energies or densities of states against another code."]}, "run_times": {"relaxation_and_ground_state": ["The learned potential PET-MAD, first guess at the structure, which DFT may not use (9 atoms): 10 s on 4 vCPUs (AMD EPYC).", "Our DFT code, r²SCAN single point, 6 runs (spin-polarised): from 8 s (18 atoms, 48 k-points, light settings) to 30 s (9 atoms, 96 k-points, light settings) on 4 vCPUs, summing to 97 s.", "Our DFT code, r²SCAN single point (9 atoms, 384 k-points, spin-polarised): 3 s on one H100 GPU.", "Our DFT code, r²SCAN relaxation (9 atoms, 150 k-points, spin-polarised, 4 steps): 31 s on 4 vCPUs (Intel Xeon 6975P-C).", "Our DFT code, r²SCAN single point, 8 runs: from 4 s (9 atoms, 96 k-points, light settings) to 83 s (36 atoms, 48 k-points, spin-polarised, light settings) on 4 vCPUs, summing to 4.4 min.", "Our DFT code, r²SCAN single point (18 atoms, 150 k-points, spin-polarised): 20 s on 16 vCPUs (AMD EPYC).", "Our DFT code, r²SCAN relaxation, 2 runs (18 atoms, spin-polarised): 27 s (84 k-points, 2 steps) and 64 s (72 k-points, 9 steps) on 4 vCPUs (Intel Xeon).", "Our DFT code, r²SCAN single point with band energies, 2 runs (9 atoms, 300 k-points, spin-polarised): 18 s (bands at 28 k-points) and 38 s (bands at 273 k-points) on 4 vCPUs.", "Our DFT code, r²SCAN single point with band energies (9 atoms, 90 k-points, bands at 17 k-points, spin-polarised): 42 s on 4 vCPUs (Intel Xeon).", "Our DFT code, r²SCAN+SOC single point with band energies (9 atoms, 90 k-points, bands at 17 k-points, with a search for the band edges over many further k-points): 2.6 min on 4 vCPUs (Intel Xeon).", "Together these used 55 vCPU-minutes and 3 s of an H100."]}}